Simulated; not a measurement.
{"formula": "BaSn2O3", "space_group": "C2/c", "property": "point defect", "of": {"defect": "N on O's site", "site": ["O", "4e", 0, 0.6283, 0.25]}, "method": {"name": "r²SCAN supercell at one k-point, searched from several starting structures in PBEsol, relaxed in VASP, given its energies by single points in our DFT code, corrected for its size, and set against HSE06's band edges", "program": "VASP 6.6.1 for the supercells' structures, with our DFT code for their energies, our DFT code for the band edges and the permittivity, and pydefect 0.10.1 for the correction", "known_error": "Twenty-four acceptors' levels were 0.26 eV from measured ones on average, and mostly too deep; formation energies were 0.5 eV off for Schottky and Frenkel pairs, nearly all in halides, and a like calculation of neutral oxygen vacancies was 0.8 eV off. All those tests but the oxygen vacancies' had VASP's energies for the supercells, and not our DFT code's. The cells weren't relaxed again in our DFT code, which would usually change the energies only slightly."}, "notes": ["Only the nearest neighbours are listed, so longer bonds may be left out.", "The remaining notes are on the crystal's structure and ground state.", "The gap in r²SCAN is typically 20 to 30% too narrow, by our tests."], "caution": "Some of these results are doubtful; see the notes after them.", "values": {"host_band_gap_eV": 1.73, "stable_charges": [0, -1], "further_charges_may_be_stable": true, "transition_levels": [{"charges": "0/-1", "above_valence_band_eV": null, "below_conduction_band_eV": null}], "formation_energy_with_fermi_level_at_valence_band_top_eV": {"0": null, "-1": 2.7}, "formation_energy_with_fermi_level_in_mid_gap_eV": 1.83, "growth_for_these_energies": {"favours_the_defect": "most", "chemical_potentials_from_elements_at_0_K_eV": {"N": -1.03, "O": -3.16}, "in_equilibrium_with": ["the phases into which the crystal would decompose, in its place", "N₂ gas at 1000 K and 1 bar", "elemental Sn", "solid BaSnO₃ from the Materials Project", "solid Ba₄Sn₃O₁₀ (structure by analogy)"]}}, "structure": {"cell": {"a": 5.69, "b": 10.822, "c": 8.15, "beta": 90.79}, "sites": [["Ba", "4e", 0, 0.0126, 0.25], ["Sn", "8f", 0.0063, 0.3238, 0.5065], ["O", "4e", 0, 0.6283, 0.25], ["O", "8f", 0.1341, 0.1419, 0.5191]], "relaxed_in": "r²SCAN", "starting_structure": "a calculated one from the Open Quantum Materials Database"}, "ground_state": {"method": "r²SCAN", "program": "our DFT code", "energy_above_hull_meV_per_atom": 83, "magnetic_order": "none"}, "notes_on_the_results": {"notes": ["Charges from +1 to −1 were calculated, in a supercell of 48 atoms whose images lie 10.2 Å apart. There, at one mean-value k-point, away from Γ, VASP relaxed ten defect structures with PBEsol, and then, with r²SCAN, the best at each charge that the defect held. A relaxation stops, often at its first step in the second functional, once it is predicted to gain under 4 meV more in the first or 8 meV in the second, and that gain is counted. One that runs out of steps may have up to 50 meV left. The size correction (after Kumagai and Oba) uses a static permittivity of 11 to 32 by axis. Of three sites it is on the one that is lowest at a charge of −1, by 0.24 and 0.24 eV in PBEsol. Its other charges were started only there, and on another site its levels may differ.", "Aligned by the mean electrostatic potential, HSE06's valence-band top lies 0.21 eV below r²SCAN's, and its conduction-band bottom 0.16 eV above r²SCAN's, whose gap is 1.36 eV with the supercell's settings. These values leave out spin–orbit coupling, which hardly changes the ground state's gap. Unless it is said below, a deep level stays put while those edges move, so its depth changes by that edge's shift.", "The formation energies and levels are from single points in our DFT code with r²SCAN, at the same k-point, on the structures that VASP relaxed: the perfect cell's and the defect's at charges of +1, 0 and −1. The elements' energies are our DFT code's too, as the chemical potentials are. The structures, the spins, the orbitals that decide which states count, the trapped hole's binding and the band masses are VASP's. So are r²SCAN's own gap and band edges above.", "The level (0/−1) isn't settled: at a charge of 0, the search for a trapped hole found only one that has at most a quarter of its orbital on any one atom, and whose depth this method can't give. Such a carrier can still be a small polaron that one atom shares with its neighbours. By r²SCAN or r²SCAN+rVV10, with the self-interaction taken out, most that we examined had over two thirds of their orbital on seven atoms. It isn't known whether the defect can turn positive.", "At a charge of −1, it has 2 Sn at 2.05 Å and 2 Ba at 2.93 Å, where O had 2 Sn at 2.05 Å and 2 Ba at 3.11 Å.", "These energies put the crystal 83 meV per atom above its competing phases of other formulas, so it is taken as level with them, which narrows the chemical potentials' range or fixes them.", "These further numbers aren't settled. A state at a charge of 0 isn't counted, since a carrier might trap itself more deeply. If it is counted, then by r²SCAN's own states, at +1, 0 and −1, (0/−1) lies 0.53 eV above the valence-band top. At a charge of 0 the search for a trapped hole found one that is bound by 0.60 eV, but only 18% of it lies on its leading atom. The distortion that traps the hole costs 0.53 eV, so that its light would peak at 0.59 eV.", "These numbers aren't settled, and are only for information. With the Fermi level at the valence-band top, the formation energy came out at 2.66 eV or less at a charge of 0. A bound isn't a run's energy, but that of the next charge with a weakly bound carrier added.", "N₂ and O₂ are taken as no richer than at 1000 K and 1 bar, and all else is at 0 K. No growth is in equilibrium with so unstable a crystal. Its own atoms' chemical potentials are on average 0.08 eV higher than those that are used, and one element's may be many times that, which would shift the formation energies, but not the levels.", "The remaining notes are on the crystal's structure and ground state.", "The crystal's relaxation began in space group P-1 with 12 atoms in the primitive cell, and ended within 0.03 Å of the higher symmetry of space group C2/c."]}, "run_times": {"this_property": ["Our DFT code, r²SCAN single point (12 atoms, 48 k-points): 12 s on 4 vCPUs (AMD EPYC).", "Our DFT code, r²SCAN single point (12 atoms, 168 k-points): 12 s on 16 vCPUs (AMD EPYC).", "Our DFT code, HSE06 single point with band energies (12 atoms, 75 k-points, bands at 6 k-points): 6.8 min on 16 vCPUs (AMD EPYC).", "Our DFT code, r²SCAN single point with band energies (12 atoms, 80 k-points, bands at 4 k-points): 19 s on 4 vCPUs (AMD EPYC).", "Our DFT code, r²SCAN DFPT Γ-point phonons, permittivity and Born charges with their ground state (12 atoms, 75 k-points, further k-points of its own for the field's response): 69 s on 16 vCPUs (AMD EPYC).", "Our DFT code, r²SCAN DFPT Γ-point phonons with their ground state (12 atoms, 252 k-points): 1.8 min on 16 vCPUs (AMD EPYC).", "pydefect, finite-size charge corrections, 14 runs: 2 to 3 s each on 4 vCPUs (AMD EPYC), summing to 29 s.", "Our DFT code, r²SCAN single point, 4 runs (48 atoms, 1 k-point): from 19 s to 69 s (spin-polarised) on 4 vCPUs (Intel Xeon), summing to 2.5 min.", "Its runs, timed or not, include those on the perfect crystal, and any on an element, but not those behind its hull of competing phases."]}}